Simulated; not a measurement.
{"formula": "MnFeSn4", "space_group": "I4/mcm", "property": "altermagnetism and spin splitting", "method": {"name": "r²SCAN", "program": "dft", "known_error": "Its classing of a given order agreed with a second analysis for all 137 antiferromagnets in our tests, so it is as sure as the calculated order and structure."}, "notes": ["The values leave out spin–orbit coupling.", "The remaining notes are on the crystal's structure and ground state.", "r²SCAN puts the magnetic metals Cr, Fe and Co too low in energy beside many of their compounds, so one that has been made can seem unstable, most of all where that element is among its competing phases. r²SCAN puts grey tin, the reference for Sn, about 0.1 eV per atom too far below white tin, the metal (against the real difference in Mehl et al., arXiv:2010.07168). So a metal's formation energy can be about 0.1 eV too high for each Sn atom, as our fit to measured intermetallics also finds, with a wide scatter. That changes its energy above the hull only where elemental Sn is a competing phase.", "r²SCAN can give a metal moments that are too large, or that the real one lacks, and can choose the wrong order."], "caution": "The crystal's structure or ground state is in some doubt; see the notes after the results.", "values": {"is_altermagnet": false, "largest_spin_moment_within_a_sphere_μB": 3.83, "best_other_order_less_best_altermagnet_meV_per_magnetic_atom": -20}, "structure": {"cell": {"a": 6.628, "c": 11.24}, "sites": [["Mn", "4c", 0, 0, 0], ["Fe", "4a", 0, 0, 0.25], ["Sn", "16l", 0.1597, 0.6597, 0.1345]], "relaxed_in": "r²SCAN", "starting_structure": "a calculated one from the Alexandria database"}, "ground_state": {"method": "r²SCAN", "program": "dft", "energy_above_hull_meV_per_atom": 93, "magnetic_order": "antiferromagnetic"}, "notes_on_the_results": {"notes": ["In the calculated order, spins are parallel out to 2.81 Å, and opposed in half of the Fe–Fe pairs at 4.69 Å and in half of the Mn–Mn pairs at 4.69 Å. The real crystal's pattern can be another.", "It isn't an altermagnet, since a translation takes one spin's atoms to the other's, which makes the two spins' bands the same at every k-point. Of the orders that were searched, the best altermagnet lies 20 meV per Mn or Fe atom higher.", "The remaining notes are on the crystal's structure and ground state.", "Another structure of this formula, one from the Materials Project in space group I422, lies 5 meV per atom below the crystal.", "In its magnetic order, a distortion strains the crystal by up to 0.3% and shifts atoms by up to 0.02 Å, which is averaged out in the structure that is given."]}}